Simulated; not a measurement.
{"molecule": "SnH3(OSiMe3)", "what": "The cross section and rate for the ionisation of trihydrido(trimethylsiloxo)tin by electrons, with its polarisability, in the gas", "formula": "C3H12OSiSn", "ligands": {"OSiMe3": "trimethylsiloxo"}, "about": "Each species is calculated as one molecule in vacuum, in its lowest form found. Molecules are chosen to fill series, and some have never been made.", "series": ["The ions of MH3(OSiMe3), in the gas", "The ions of Sn(OSiMe3)X3, in the gas", "The ions of SnH3X, in the gas"], "method": {"structure": "The lowest form found of the neutral, a singlet, from starts that the learned potential OrbMol-v2 proposed. It was relaxed in ωB97X-D3(BJ), in PySCF.", "cross_section": "The binary-encounter-Bethe (BEB) model of Kim and Rudd (Phys. Rev. A 50, 3954), a formula with no fitted constant, on the binding and kinetic energies of Hartree–Fock orbitals from PySCF 2.15.1. Those are in def2-TZVP. The level with the largest share (92%) of the orbital that ωB97X-D3(BJ)'s ion lacks is moved to ωB97M-V's vertical ionisation energy, as is any that lies above that, and the others keep Hartree–Fock's energies, which are often too deep. The rates depend strongly on those levels, so they're rougher than the peak. It's the total over all the ions that a collision gives, but leaves out excitation followed by autoionisation. Orbitals of like energies are listed together. Atoms beyond Ne have that basis uncontracted, and SBKJC core potentials, after Huo and Kim (Chem. Phys. Lett. 319, 576). Ionisation from those cores is left out.", "on_G₀W₀'s_levels": "The same sum, on ωB97X-D3(BJ)'s orbitals in that basis, with their binding energies from PySCF's G₀W₀ (density-fitted, by analytic continuation), and with no level moved. Each estimates a band of the photoelectron spectrum, without spin–orbit coupling, though beyond about 20 eV a real band often breaks up into satellites. Levels that DFT puts deeper than 40 eV only keep DFT's energies, and are marked so. A level's make-up is Löwdin's, in the free atoms' orbitals.", "dipole_and_polarisability": "ωB97M-V without its VV10 term, in PySCF, with all electrons in x2c-TZVPPall and diffuse functions. The polarisability is the electronic part alone, from the dipole in small static fields."}, "checks_against_measurements": ["On 13 measured peak cross sections of main-group molecules (etchants, CO2 and halides of Si, Ga, Ge and Sn), BEB on Hartree–Fock's levels is off by a mean of 1.54 Å² (20.6%), and it misses the limits that were set beforehand (20% in values, 50% in their differences, and 85% of those with the right sign). Its mean signed error is -9.8%, and its largest is 3.71 Å². Its differences between related molecules are 38% off, and 10 of the 11 that are clearly not zero have the right sign. On those 13, BEB on G₀W₀'s levels is off by 22.7%, and misses the limits too. On 7 more (alcohols, oxides of nitrogen and C2H2), which are too few to judge, the two are off by 12.5% and 20.6%, or 16.1% and 19.5% with a rough value for SiMe4.", "The rates, and the cross sections away from the peak, aren't checked.", "On 240 measured photoelectron bands up to 20 eV, of 50 small closed-shell molecules with no metal (matched in order), G₀W₀ is off by a mean of 0.24 eV (1.6%) and at most 1.0 eV, which passes the limit of 3% that was set beforehand. On 58 measured first bands of closed shells, many with heavy atoms, G₀W₀ is off by a mean of 0.15 eV (1.3%) and at most 0.5 eV, which passes the limit of 3% that was set beforehand. Radicals' aren't checked.", "On 16 measured polarisabilities (of hydrides, halides, three metallocenes and OsO4), ωB97M-V is off by a mean of 0.31 Å³ (3.6%), which passes the limit of 6% that was set beforehand, as do its trends. It had no case like this one, so this counts as unchecked."], "vertical_ionisation_energy_eV": {"ωB97M-V": 9.75, "PBE0-D3(BJ)": 9.41, "r²SCAN-D4": 9.18, "B2GP-PLYP-D3(BJ)": 9.89, "CCSD(T)": 9.92}, "Hartree–Fock_orbitals_[binding_eV,kinetic_eV,electrons]": [[11.1, 36.1, 2, "moved to the ionisation energy"], [11.2, 34.7, 2], [12.3, 19.1, 4], [13.8, 36.8, 6], [14.2, 26.6, 2], [14.7, 27.3, 4], [15.2, 25.8, 4], [15.5, 24.6, 2], [17.0, 26.9, 2], [19.1, 22.5, 2], [24.9, 32.9, 4], [26.0, 29.7, 2], [34.6, 70.6, 2], [304.6, 435.9, 6], [558.4, 794.5, 2]], "BEB_cross_section_Å²": {"10 eV": 0.0317, "12 eV": 0.372, "15 eV": 1.87, "20 eV": 6.15, "30 eV": 12.2, "50 eV": 16.9, "70 eV": 17.8, "100 eV": 17.1, "200 eV": 13.4, "500 eV": 7.74, "1000 eV": 4.66}, "its_peak": {"eV": 72, "Å²": 17.8}, "BEB_rate_coefficient_for_Maxwellian_electrons_m³_per_s": {"kT = 2 eV": {"value": 3e-16, "with_the_methods'_highest_and_lowest_ionisation_energies": [2.9e-16, 3.6e-16]}, "kT = 3 eV": {"value": 2.9e-15, "with_the_methods'_highest_and_lowest_ionisation_energies": [2.8e-15, 3.2e-15]}, "kT = 5 eV": {"value": 2.1e-14, "with_the_methods'_highest_and_lowest_ionisation_energies": [2.1e-14, 2.2e-14]}, "kT = 10 eV": {"value": 1.2e-13, "with_the_methods'_highest_and_lowest_ionisation_energies": [1.2e-13, 1.2e-13]}}, "on_G₀W₀'s_levels": {"G₀W₀_levels_[binding_eV,kinetic_eV,electrons,make-up]": [[10.1, 41.6, 2, "44% C 2p, 35% O 2p"], [10.4, 38.6, 2, "52% C 2p, 25% O 2p"], [11.6, 27.0, 4, "39% H 1s"], [12.6, 30.2, 4, "33% H 1s, 29% O 2p"], [12.8, 37.2, 2, "34% O 2p, 31% C 2p"], [13.5, 27.2, 2, "58% C 2p, 40% H 1s"], [13.9, 26.9, 4, "53% C 2p, 34% H 1s"], [14.3, 24.9, 4, "52% C 2p, 31% H 1s"], [14.6, 24.8, 2, "53% C 2p, 29% H 1s"], [15.6, 27.6, 2, "32% C 2p"], [17.6, 18.7, 2, "40% Sn 5s, 29% H 1s"], [22.0, 33.7, 4, "51% C 2s, 37% H 1s"], [22.8, 30.3, 2, "49% C 2s, 33% H 1s"], [29.0, 70.4, 2, "75% O 2s"], [278.7, 435.5, 6, "99% C 1s", "DFT's"], [522.0, 793.9, 2, "100% O 1s", "DFT's"]], "BEB_cross_section_Å²": {"12 eV": 0.454, "15 eV": 2.58, "20 eV": 7.42, "30 eV": 14.0, "50 eV": 18.9, "70 eV": 19.7, "100 eV": 18.9, "200 eV": 14.6, "500 eV": 8.4, "1000 eV": 5.05}, "its_peak": {"eV": 70, "Å²": 19.7}, "BEB_rate_coefficient_for_Maxwellian_electrons_m³_per_s": {"kT = 2 eV": 3.8e-16, "kT = 3 eV": 3.6e-15, "kT = 5 eV": 2.5e-14, "kT = 10 eV": 1.4e-13}, "agreement": "Its first level, at 10.15 eV, is 4% above ωB97M-V's vertical ionisation energy. Its peak is 11% above that on Hartree–Fock's levels, and its rate at kT = 3 eV is 24% above theirs."}, "in_ωB97M-V": {"dipole_moment_D": 1.2, "mean_polarisability_Å³": 15.5}, "atoms_in_ωB97X-D3(BJ)_Å": "Sn 0.000 0.000 0.000; H 0.235 -0.638 -1.564; H -1.627 -0.056 0.484; H 1.044 -0.723 1.134; C 3.209 1.470 -0.717; Si 1.712 2.593 -0.848; C 1.290 2.833 -2.654; C 2.071 4.238 -0.045; O 0.440 1.903 -0.065; H 4.086 1.927 -1.205; H 3.034 0.498 -1.208; H 3.474 1.276 0.335; H 1.064 1.870 -3.141; H 0.408 3.483 -2.767; H 2.127 3.297 -3.201; H 2.337 4.110 1.016; H 1.188 4.896 -0.095; H 2.906 4.751 -0.549", "run_times": ["ωB97X-D3(BJ) relaxations of a neutral species, with its vibrations, and its single points in four functionals and with spin–orbit coupling, and its ions at that structure, its Hartree–Fock orbitals and its dipole in small fields, in PySCF (18 atoms): 627 s on 8 vCPUs (AMD EPYC).", "ωB97X-D3(BJ) single points of a neutral and its cation, with the neutral's Hartree–Fock orbitals and G0W0 levels, in PySCF (18 atoms): 124 s on 8 vCPUs (Intel Xeon)."]}